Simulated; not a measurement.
{"formula": "Ba2BiTaO6", "space_group": "C2/m", "property": "point defect", "of": {"defect": "Ba on Bi's site"}, "method": {"name": "HSE06 supercell at one k-point, with the atoms held where r²SCAN left them after a search in PBEsol, and corrected for its size", "program": "VASP 6.6.1, with our DFT code for the band gap and the permittivities, and pydefect 0.10.1 for the correction", "known_error": "This sort of defect wasn't checked systematically, but donors' levels deeper than 0.1 eV were 0.3 eV from measured ones on average, and anion vacancies' 0.5 eV; it binds localised holes less deeply than our study in r²SCAN, by up to 2 eV in the widest gaps."}, "notes": ["Charges from +1 to −1 were calculated, in a supercell of 60 atoms whose images lie 10.5 Å apart. There, at one mean-value k-point, away from Γ, VASP relaxed nine defect structures with PBEsol, and then, with r²SCAN, the best at each charge that the defect held. A relaxation stops, often at its first step in the second functional, once it is predicted to gain under 4 meV more in the first or 8 meV in the second, and that gain is counted. One that runs out of steps may have up to 50 meV left. The size correction (after Kumagai and Oba) uses a static permittivity of 86 to 122 by axis.", "This Ba has no valence electron left to give once the defect's charge is −1, so at +1 the further holes are on the host's atoms. Only the nearest neighbours are listed, so longer bonds may be left out.", "In such a compound of Bi and Ta, HSE06's gap may be too wide as well as too narrow, and the levels' depths err with it.", "The remaining notes are on the crystal's structure and ground state.", "With spin–orbit coupling a gap in r²SCAN is usually too narrow, so it needn't be nearer the real one than the gap without."], "caution": "Some of these results are doubtful; see the notes after them.", "values": {"host_band_gap_eV": 3.53, "stable_charges": [1, -1], "transition_levels": [{"charges": "+1/-1", "above_valence_band_eV": 0.45, "below_conduction_band_eV": 3.09}]}, "structure": {"cell": {"a": 10.462, "b": 6.046, "c": 6.11, "beta": 125.29}, "sites": [["Ba", "4i", 0.2488, 0, 0.7442], ["Bi", "2a", 0, 0, 0], ["Ta", "2d", 0, 0.5, 0.5], ["O", "4i", 0.2712, 0, 0.2073], ["O", "8j", 0.0347, 0.2678, 0.3073]], "relaxed_in": "r²SCAN", "starting_structure": "a calculated one from the Materials Project"}, "ground_state": {"method": "r²SCAN", "program": "our DFT code", "energy_above_hull_meV_per_atom": 10, "magnetic_order": "none"}, "notes_on_the_results": {"notes": ["The perfect crystal gains by a distortion that a defect or a carrier set off in another calculation, so it is probably unstable at 0 K, and these numbers are for the undistorted form.", "VASP then ran HSE06 on three of the defect's structures and on the perfect cell, with the atoms held. Those are the states that were stable in r²SCAN or might become so, and the hybrid hasn't tested any other charge. The valence-band top is the perfect cell's highest level, moved by r²SCAN's step from its k-point to the true top, and the gap of 3.5 eV is HSE06's by our DFT code. These values leave out spin–orbit coupling, which narrows the ground state's gap by 0.59 eV.", "As the Fermi level rises through the gap, the defect's charge goes from +1 to −1. (+1/−1) lies 0.45 eV above the valence-band top and 3.09 eV below the conduction-band bottom. It takes more than one electron at once (negative U), and there the charge 0 lies 0.40 eV higher.", "Counting from the valence-band top, the study from r²SCAN's energies, in the same gap, has (+1/−1) at 0.52 eV. Not all of that study's levels are settled.", "At a charge of −1, it has 6 O at 2.52 Å, where Bi had 6 O at 2.34 Å. At a charge of +1, it has 6 O at 2.52 Å, where Bi had 6 O at 2.34 Å.", "The remaining notes are on the crystal's structure and ground state.", "Without spin–orbit coupling, a wide gap in r²SCAN of an oxide of Bi is typically within about 10% of the measured edge of absorption."]}, "run_times": {"this_property": ["Our DFT code, r²SCAN single point (10 atoms, 4×4×4 k-mesh): 7 s on 4 vCPUs (AMD EPYC).", "Our DFT code, HSE06 single point with band energies (10 atoms, 4×4×4 k-mesh, bands at 1 k-point): 62 s on 16 vCPUs (AMD EPYC).", "Our DFT code, r²SCAN single point with band energies (10 atoms, 5×5×5 k-mesh, bands at 4 k-points): 13 s on 4 vCPUs (AMD EPYC).", "Our DFT code, r²SCAN DFPT Γ-point phonons, permittivity and Born charges with their ground state (10 atoms, 105 k-points, further k-points of its own for the field's response): 30 s on 16 vCPUs (AMD EPYC).", "Our DFT code, r²SCAN DFPT Γ-point phonons with their ground state (10 atoms, 7×7×7 k-mesh): 33 s on 16 vCPUs (AMD EPYC).", "pydefect, finite-size charge corrections, 13 runs: 2 to 3 s each on 4 vCPUs, summing to 28 s.", "Its runs, timed or not, include those on the perfect crystal, and the semilocal search for the defect's structures."]}}